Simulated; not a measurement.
{"formula": "Er", "space_group": "P6_3/mmc", "property": "relaxed structure and ground state", "method": {"name": "r²SCAN+rVV10", "program": "our DFT code", "in_general": "The crystal is relaxed with density functional theory in our DFT code, a plane-wave PAW code, using r²SCAN+rVV10, with spin. That is r²SCAN, a meta-GGA functional, with the nonlocal rVV10 term for dispersion forces. DFT starts from a learned potential's guess (PET-MAD or PET-OMat) where that lies near the starting structure, and from the starting structure too where the guess goes far. A few collinear magnetic orders are tried wherever a moment survives, and the relaxation keeps the starting symmetry unless such an order lowers it. All this is at 0 K, for perfectly ordered crystals, without zero-point energy, spin–orbit coupling or a Hubbard U.", "caveats": ["The steps are smaller in alloys. The energy above competing phases mostly cancels these steps. A frozen 4f shell overstates the lanthanides' contraction. In our r²SCAN tests against measured cells, insulators' volumes were typically 2% too large with Pr or Nd and 1 to 2% too small with Dy to Tm, against 0.5% too large with Y, La or Lu.", "Our PAW files hold the 4f electrons of Er in the core, as those of a trivalent ion, so its 4f moments and levels are left out unless a method treats that shell by name."]}, "notes": ["Er is calculated as trivalent, with its 4f electrons held in the core, so their moment and levels are left out. Its PAW file is pslibrary's, regenerated by Quantum ESPRESSO 7.5's atomic code with an added f projector that was set by agreement with VASP."], "caution": "Some of these results are doubtful; see the notes after them.", "structure": {"cell": {"a": 3.531, "c": 5.65}, "sites": [["Er", "2c", "1/3", "2/3", 0.25]], "relaxed_in": "r²SCAN+rVV10", "starting_structure": "a measured one from the Crystallography Open Database", "before_relaxation": {"space_group": "P6_3/mmc", "cell": {"a": 3.559, "c": 5.587}, "sites": [["Er", "2c", "1/3", "2/3", 0.25]]}}, "values": {"volume_Å3_per_atom": 30.51, "density_g_per_cm3": 9.1, "formation_energy_eV_per_atom": 0.0, "band_gap_eV": 0.0, "magnetic_order_without_4f_moments": "ferromagnetic", "net_spin_moment_without_4f_moments_μB_per_formula_unit": 0.59, "largest_atomic_spin_moment_without_4f_moments_μB": 0.34}, "measured": ["Measured at an unlisted temperature: a = 3.559 Å and c = 5.587 Å (Spedding et al., Acta Crystallographica, 1956; COD 9010995). The relaxed volume is 0.5% smaller."], "notes_on_the_results": {"notes": ["Relaxed Er: space group P6_3/mmc, 2 atoms in the primitive cell, 30.51 Å³ per atom, 9.10 g/cm³", "Neighbours: Er has 12 Er (6 at 3.48 and 6 at 3.53 Å) [anticuboctahedron].", "Formation energy: 0.000 eV per atom, from hcp Er (space group P6_3/mmc, with weak ferromagnetic 5d moments in r²SCAN+rVV10; another order or stacking of that metal may lie slightly lower).", "Holding 4f in the core leaves false steps in formation energy. Beyond La's own error against measurement, our sesquioxides in plain r²SCAN are bound too weakly by 0.4 eV for each Pr, 0.25 for Nd and 0.1 for Sm, and too strongly for Dy, Ho and Tm. The steps are smaller in alloys. The energy above competing phases mostly cancels these steps. A frozen 4f shell overstates the lanthanides' contraction. In our r²SCAN tests against measured cells, insulators' volumes were typically 2% too large with Pr or Nd and 1 to 2% too small with Dy to Tm, against 0.5% too large with Y, La or Lu.", "Magnetism: ferromagnetic, with a net moment of 0.59 μB per formula unit (μ₀M = 0.224 T). The moments within atomic spheres, whose radii are about 0.4 of each atom's shortest bond and so grow with it, are Er 0.34 μB. Er's 4f moment is left out, since its 4f electrons are held in the core.", "This is the lowest state found from seven collinear starts. On the structure relaxed from parallel spins, rougher runs with fewer k-points give the states these energies in meV per Er, by the share of Er–Er pairs that are opposed: parallel, 0; half at 3.48 Å (0.2 μB on Er), +6.2; no moments, +26. With each relaxed and with the full k-points, the best other state lies 4.9 meV per Er higher.", "Band gap (r²SCAN+rVV10): none, so it is a metal. The density of states at the Fermi level, averaged over about 0.1 eV, is 0.84 per eV per atom. Its spin polarisation is 3%, in favour of the minority spin."], "on_the_method": {"caveats": ["Holding 4f in the core leaves false steps in formation energy. Beyond La's own error against measurement, our sesquioxides in plain r²SCAN are bound too weakly by 0.4 eV for each Pr, 0.25 for Nd and 0.1 for Sm, and too strongly for Dy, Ho and Tm."]}}, "run_times": {"this_calculation": ["Our DFT code, r²SCAN+rVV10 single point, 12 runs: from 2 s (2 atoms, 1,152 k-points, light settings) to 39 s (4 atoms, 576 k-points, spin-polarised, light settings) on 4 vCPUs (AMD EPYC), summing to 3.2 min.", "Our DFT code, r²SCAN+rVV10 single point (4 atoms, 576 k-points, spin-polarised, light settings): 21 s on 16 vCPUs (AMD EPYC).", "Our DFT code, r²SCAN+rVV10 relaxation (2 atoms, 1,764 k-points, 4 steps): 8 s on 4 vCPUs (AMD EPYC).", "Our DFT code, r²SCAN+rVV10 relaxation, 7 runs: from 5 s (2 atoms, 4,332 k-points, 3 steps) to 66 s (2 atoms, 4,332 k-points, spin-polarised, 6 steps) on 16 vCPUs, summing to 2.6 min.", "Our DFT code, r²SCAN+rVV10 single point with band energies (2 atoms, 4,332 k-points, bands at 300 k-points, spin-polarised): 19 s on 4 vCPUs (AMD EPYC).", "Together these used 62 vCPU-minutes."]}}